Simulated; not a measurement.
{"formula": "Zr3SiC2", "space_group": "P6_3/mmc", "property": "relaxed structure and formation energy", "method": {"name": "r²SCAN", "program": "dft", "known_error": "On alloys and other crystals with few anions or none in our tests, it missed measured formation enthalpies by 0.05 eV per atom and volumes by 1.5% on average. Its competing phases and elements may have used any of our builds. Put on one zero, their energies agreed within 0.13 meV per atom in nine of ten, but about one magnetic run in fifty ended in another state."}, "notes": ["A learned potential took the relaxation's first steps, and DFT finished it. No distortion of lower symmetry was looked for, except any that an order of spins or orbitals brings, so the crystal may be unstable against one.", "The hull is built from a list of measured and predicted phases of these elements, in the same method. Most of those were relaxed by a learned potential and then loosely by DFT, which in a few left the potential's cell as it was.", "In our tests the cohesive energies of 22 transition metals missed by 0.4 eV per atom on average, and a compound carries its elements' errors in proportion.", "The states at the Fermi level are averaged over about 0.1 eV.", "A label such as Zr1 counts that element's sites, in the structure's order.", "The formation energy is relative to ω-Zr (lower in r²SCAN than its usual form), diamond Si and graphite.", "Our list of phases has no other structure of this formula, so none was compared."], "structure": {"cell": {"a": 3.345, "c": 18.844}, "sites": [["Zr", "2a", 0, 0, 0], ["Zr", "4f", "1/3", "2/3", 0.1387], ["Si", "2b", 0, 0, 0.25], ["C", "4f", "1/3", "2/3", 0.5743]], "relaxed_in": "r²SCAN", "before_relaxation": {"source": "a calculated one from the Alexandria database", "space_group": "P6_3/mmc", "cell": {"a": 3.355, "c": 18.839}, "sites": [["Zr", "2a", 0, 0, 0], ["Zr", "4f", "1/3", "2/3", 0.1396], ["Si", "2b", 0, 0, 0.25], ["C", "4f", "1/3", "2/3", 0.5744]]}}, "values": {"formation_energy_eV_per_atom": -0.919, "energy_above_hull_meV_per_atom": 76, "cohesive_energy_eV_per_atom": 7.08, "band_gap_eV": 0.0, "states_at_fermi_level_per_eV_per_atom": 0.28, "unenhanced_sommerfeld_coefficient_mJ_per_K2_per_mol_of_atoms": 0.67, "density_g_per_cm3": 5.93, "volume_Å3_per_atom": 15.22, "magnetic_order": "none", "dimensions_of_bonding": 3, "is_polar": false, "nearest_neighbours_Å": {"Zr–C": 2.28, "Zr–Si": 2.85}, "neighbours": {"Zr1": "6 C at 2.39 Å and 12 Zr (6 at 3.25 and 6 at 3.34 Å) [ZrC₆ octahedron]", "Zr2": "3 C at 2.28 Å, 3 Si at 2.85 Å and 9 Zr (3 at 3.25 and 6 at 3.34 Å)", "Si": "6 Zr at 2.85 Å [distorted trigonal prism]", "C": "6 Zr (3 at 2.28 and 3 at 2.39 Å) [CZr₆ octahedron, angles 88 to 94°]"}, "shortest_distances_of_other_pairs_Å": {"Si–Si": 3.34}, "lowest_mixture_of_other_formulas": [{"formula": "ZrC", "space_group": "Fm-3m", "share_of_atoms": 0.667, "formation_energy_eV_per_atom": -1.003, "structure_is_from": "the Materials Project"}, {"formula": "ZrSi", "space_group": "Cmcm", "share_of_atoms": 0.333, "formation_energy_eV_per_atom": -0.98, "structure_is_from": "the Materials Project"}], "energy_above_that_mixture_meV_per_atom": 76}, "notes_on_the_results": {"notes": ["Through its 6 C, Zr1 shares edges with 12 Zr, and corners with 6 Zr (Zr–C–Zr 176°). Through its 3 C, Zr2 shares edges with 3 Zr, and corners with 9 Zr (Zr–C–Zr 94 to 176°). That count leaves out Si.", "The relaxed crystal is itself among the listed phases, one built by analogy with a form of Ti₃SiC₂.", "No lower state came from starting with parallel spins.", "Its electrons could fill whole bands, but these overlap the next by at least 1.68 eV."]}, "run_times": {"relaxation_and_ground_state": ["The learned potential PET-MAD, first guess at the structure, which DFT may not use (12 atoms): 14 s on 4 vCPUs (AMD EPYC).", "r²SCAN single point, 4 runs (12 atoms): from 6 s (242 k-points, light settings) to 11 s (98 k-points, spin-polarised) on 4 vCPUs, summing to 34 s.", "r²SCAN single point (12 atoms, 242 k-points, spin-polarised, light settings): 3 s on one H100 GPU.", "r²SCAN relaxation (12 atoms, 242 k-points, 5 steps): 3 s on one H100 GPU.", "r²SCAN single point with band energies (12 atoms, 432 k-points, bands at 138 k-points): 7 s on 16 vCPUs (AMD EPYC).", "Together these used 5.1 vCPU-minutes and 6 s of an H100."]}}